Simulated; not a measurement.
{"formula": "H6TeO6", "space_group": "P2_1/c", "property": "orbital make-up of the electronic states", "method": {"name": "r²SCAN+rVV10, with Löwdin's projections of the states", "program": "our DFT code", "known_error": "In our tests on 61 crystals, our DFT code and VASP agreed within 0.05 eV on a centre and 1 point on a share nine times in ten, but another choice of orbitals often changes a share by 10 to 60% of itself, and typically moves a centre by 0.1 eV, or by 0.3 for an early metal's d and 0.7 for a metal's p."}, "notes": ["Our DFT code projects the states on free atoms' orbitals, made orthogonal by Löwdin's method, and our own script averages over energy, so counts and shares are approximate.", "A shell's centre is the mean energy of the middle 80% of its filled states, over all its element's atoms, and its marks are the means around their 10% and 90% points. Its count includes its share of the bonds, so a formally empty shell has one too.", "What a shell has below the lowest energy that is counted, as in the 2s bands of N, O and F, is left out, so its count can be short.", "Energies are from the valence-band top, and states are counted down to −12 eV, or −17 for Te 5s. A shell may have gaps between its marks, so its centre is a mean and needn't be a level. Weight in a distant band can pull a mark far out, and the centre too.", "The shares of the highest filled and the lowest empty state are means over any states that are degenerate with them. Those within 0.3 eV can differ, since a flatter band nearby can outweigh that state.", "The rest of the states lies in shells that aren't named, such as most elements' outer s, or in no orbital, as between the atoms.", "These states are calculated without spin–orbit coupling, which would split Te 5p.", "The remaining notes are on the crystal's structure and ground state.", "In a crystal of molecules, the gap in r²SCAN+rVV10 was typically 35 to 45% narrower than by G₀W₀ in our tests."], "caution": "The crystal's structure or ground state is in some doubt; see the notes after the results.", "values": {"filled_shells": {"H 1s": {"electrons_per_atom": 0.3, "centre_eV": -5.85, "lower_mark_eV": -8.4, "upper_mark_eV": -3.3}, "Te 5s": {"electrons_per_atom": 0.7, "centre_eV": -10.07, "lower_mark_eV": -10.4, "upper_mark_eV": -8.0}, "Te 5p": {"electrons_per_atom": 1.4, "centre_eV": -5.71, "lower_mark_eV": -7.0, "upper_mark_eV": -2.8}, "O 2p": {"electrons_per_atom": 5.0, "centre_eV": -2.48, "lower_mark_eV": -6.6, "upper_mark_eV": -0.4}}, "shares_within_0.3_eV_of_the_valence_band_top_percent": {"O 2p": 99, "the rest": 1}, "shares_within_0.3_eV_of_the_conduction_band_bottom_percent": {"O 2p": 33, "Te 5s": 31, "H 1s": 17, "the rest": 18}, "shares_of_the_highest_filled_state_percent": {"O 2p": 99, "the rest": 1}, "shares_of_the_lowest_empty_state_percent": {"Te 5s": 30, "O 2p": 30, "H 1s": 20, "the rest": 20}}, "structure": {"cell": {"a": 6.402, "b": 9.21, "c": 8.251, "beta": 99.17}, "sites": [["H", "4e", 0.0432, 0.0729, 0.2956], ["H", "4e", 0.2315, 0.7168, 0.5331], ["H", "4e", 0.2431, 0.2021, 0.4879], ["H", "4e", 0.2911, 0.6688, 0.8044], ["H", "4e", 0.3132, 0.5409, 0.2391], ["H", "4e", 0.355, 0.0931, 0.1235], ["Te", "2a", 0, 0, 0], ["Te", "2d", 0.5, 0, 0.5], ["O", "4e", 0.0779, 0.5556, 0.2936], ["O", "4e", 0.1603, 0.6578, 0.6095], ["O", "4e", 0.2312, 0.097, 0.4585], ["O", "4e", 0.2454, 0.1237, 0.0308], ["O", "4e", 0.3594, 0.6769, 0.9207], ["O", "4e", 0.4611, 0.5523, 0.218]], "relaxed_in": "r²SCAN+rVV10", "starting_structure": "a calculated one from the Materials Project"}, "ground_state": {"method": "r²SCAN+rVV10", "program": "our DFT code", "energy_above_hull_meV_per_atom": 0, "magnetic_order": "none"}, "notes_on_the_results": {"notes": ["The remaining notes are on the crystal's structure and ground state.", "Learned potentials relaxed some other structures of this formula and put them higher, and DFT didn't calculate them, so one may still be lower."]}, "run_times": {"this_property": ["Our DFT code, r²SCAN+rVV10 single point with density of states (52 atoms, 36 k-points, 378-point k-mesh for the density of states): 77 s on 16 vCPUs (AMD EPYC)."]}}